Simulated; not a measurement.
{"formula": "ErWO4Br", "space_group": "P-1", "property": "orbital make-up of the electronic states", "method": {"name": "r²SCAN, with Löwdin's projections of the states", "program": "our DFT code", "known_error": "In our tests on 61 crystals, our DFT code and VASP agreed within 0.05 eV on a centre and 1 point on a share nine times in ten, but another choice of orbitals often changes a share by 10 to 60% of itself, and typically moves a centre by 0.1 eV, or by 0.3 for an early metal's d and 0.7 for a metal's p."}, "notes": ["Our DFT code projects the states on free atoms' orbitals, made orthogonal by Löwdin's method, and our own script averages over energy, so counts and shares are approximate.", "A shell's centre is the mean energy of the middle 80% of its filled states, over all its element's atoms, and its marks are the means around their 10% and 90% points. Its count includes its share of the bonds, so a formally empty shell has one too.", "What a shell has below the lowest energy that is counted, as in the 2s bands of N, O and F, is left out, so its count can be short.", "Energies are from the valence-band top, and states are counted down to −12 eV. A shell may have gaps between its marks, so its centre is a mean and needn't be a level. Weight in a distant band can pull a mark far out, and the centre too.", "The shares of the highest filled and the lowest empty state are means over any states that are degenerate with them. Those within 0.3 eV can differ, since a flatter band nearby can outweigh that state.", "The rest of the states lies in shells that aren't named, such as most elements' outer s, or in no orbital, as between the atoms. Most metals' empty p shells aren't projected on, so their neighbours' counts and shares take in part of that weight.", "The d shell of Er is wide enough to take in part of the neighbours' states, so its weight in the filled states can be too high.", "These states are calculated without spin–orbit coupling, which would split Br 4p and W 5d.", "The remaining notes are on the crystal's structure and ground state.", "Er is calculated as trivalent, with its 4f electrons held in the core, so their moment and levels are left out. Its PAW file is pslibrary's, regenerated with an added f projector that was set by agreement with VASP.", "The gap in r²SCAN is usually too narrow, but the 4f levels that are left out, above all Pr's and Tb's, can really lie inside a wide gap, and make the real one narrower still.", "The ground state's values with spin–orbit coupling are our DFT code's without it, plus the changes that VASP finds in r²SCAN, since our DFT code can't add it with our PAW files that hold 4f electrons in the core."], "values": {"filled_shells": {"Er 5d": {"electrons_per_atom": 1.2, "centre_eV": -3.95, "lower_mark_eV": -5.9, "upper_mark_eV": -1.5}, "W 5d": {"electrons_per_atom": 3.1, "centre_eV": -5.29, "lower_mark_eV": -6.0, "upper_mark_eV": -4.2}, "O 2p": {"electrons_per_atom": 4.8, "centre_eV": -3.79, "lower_mark_eV": -5.7, "upper_mark_eV": -2.0}, "Br 4p": {"electrons_per_atom": 5.5, "centre_eV": -1.3, "lower_mark_eV": -3.0, "upper_mark_eV": -0.6}}, "shares_within_0.3_eV_of_the_valence_band_top_percent": {"Br 4p": 93, "Er 5d": 4, "O 2p": 2, "the rest": 1}, "shares_within_0.3_eV_of_the_conduction_band_bottom_percent": {"W 5d": 54, "O 2p": 22, "Er 5d": 20, "Br 4p": 1, "the rest": 4}, "shares_of_the_highest_filled_state_percent": {"Br 4p": 93, "Er 5d": 4, "O 2p": 2, "the rest": 1}, "shares_of_the_lowest_empty_state_percent": {"W 5d": 53, "Er 5d": 25, "O 2p": 18, "Br 4p": 1, "the rest": 3}}, "structure": {"cell": {"a": 6.923, "b": 7.189, "c": 10.793, "alpha": 102.31, "beta": 108.38, "gamma": 95.24}, "sites": [["Er", "2i", 0.1238, 0.3349, 0.235], ["Er", "2i", 0.1688, 0.0991, 0.7316], ["W", "2i", 0.2239, 0.8169, 0.133], ["W", "2i", 0.2675, 0.584, 0.6254], ["O", "2i", 0.0906, 0.0091, 0.1858], ["O", "2i", 0.1504, 0.7372, 0.9561], ["O", "2i", 0.1515, 0.6262, 0.1983], ["O", "2i", 0.1575, 0.7782, 0.704], ["O", "2i", 0.1604, 0.5006, 0.4462], ["O", "2i", 0.2295, 0.3906, 0.697], ["O", "2i", 0.4648, 0.3476, 0.3332], ["O", "2i", 0.4937, 0.8922, 0.2034], ["Br", "2i", 0.2354, 0.9866, 0.4786], ["Br", "2i", 0.313, 0.2771, 0.0165]], "relaxed_in": "r²SCAN", "starting_structure": "a calculated one from the Materials Project"}, "ground_state": {"method": "r²SCAN", "program": "our DFT code", "energy_above_hull_meV_per_atom": 0, "magnetic_order_without_4f_moments": "none"}, "run_times": {"this_property": ["Our DFT code, r²SCAN single point with density of states (28 atoms, 48 k-points, 432-point k-mesh for the density of states): 2.3 min on 16 vCPUs (AMD EPYC)."]}}